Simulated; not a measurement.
{"guest": "C", "face": "Ni(100)", "about": "C in place of Ni, from the face inwards. That bears on whether it gathers at the face of a growing film of Ni, or is buried in it.", "method": "Plane-wave PAW DFT in VASP 6.6.1, with its usual datasets at 450 eV. rev-vdW-DF2 made the structures, from the proposals of the learned potential PET-MAD. RPBE, BEEF-vdW and r²SCAN+rVV10 are single points on those, with all lengths scaled to each one's own lattice. The face is an ideal one, in a small cell with no other defect, and energies are electronic unless they say otherwise. The slab is Ni63, 10.4 Å thick with its lowest 18 atoms held, in a cell of 0.55 nm² by 24 Å. Its k-mesh is 3×3 for structures and 5×5 for energies, which are extrapolated from a Gaussian smearing of 0.2 eV, and have a dipole correction. The slab is a ferromagnet in every run, and rev-vdW-DF2's nonlocal term has its form for spin. Against rev-vdW-DF2's, lengths are +1.8% in RPBE, +1.2% in BEEF-vdW, -0.6% in r²SCAN+rVV10. The guest is counted from CH4 less 2 H2, in the gas, and the atom that it replaces from ferromagnetic solid Ni.", "search": "One Ni atom was replaced in each of 4 of its planes. At each site, PET-MAD relaxed 32 starts up to 1.5 Å off the site, and DFT the lowest one or two that stayed within 2.4 Å of it and left the other atoms on theirs. Any structure in which whole planes of the film had slid was set aside, even if lower, since these values are for the unfaulted film. The guest may be lower between the atoms, on top of the face, or where a neighbour has filled the site, none of which is sought here, and nor is any barrier.", "known_errors": ["Our check against measurements, mostly quoted ones, had only lone atoms in pure metals, with no halogen and only two on a lattice site. It added the interstitials' zero-point energies. For the deepest H's energy against the enthalpy of solution in the bulk, in 14 cases (H), rev-vdW-DF2 was off by a mean 0.11 eV (24% of their mean size), and by 21% in the changes between them, which met our mark. The first figure is 42% in RPBE, 52% in BEEF-vdW and 23% in r²SCAN+rVV10. For the face's state against the deepest, beside the enthalpy of segregation, in 15 cases (C, S, Si and H), rev-vdW-DF2 was off by a mean 0.29 eV (23% of their mean size), and by 56% in the changes between them, which missed our mark. The first figure is 25% in RPBE, 25% in BEEF-vdW and 30% in r²SCAN+rVV10. Those on a lattice site were off by 0.70 eV (50%) and 0.75 eV (79%), against measurements that we had marked beforehand as weak.", "In random samples, the differences between a case's states and tops moved by a mean 0.01 eV (1% of their mean size) and at most 0.10 eV, in 174 cases, with two more k-points each way in rev-vdW-DF2. Lone atoms' formation energies then moved by a mean 0.01 eV (1% of their mean size) and at most 0.14 eV, in 171 cases. The Bader charges' grid wasn't tested.", "Our DFT code, a second code with its own datasets, differed on the energies between states and tops by a mean 0.02 eV (1% of their mean size) and at most 0.14 eV, in 122 cases, and in r²SCAN+rVV10 by a mean 0.02 eV (1% of their mean size) and at most 0.15 eV, in 122 cases. It didn't repeat the formation energies.", "On lattice sites, a larger slab moved those differences in rev-vdW-DF2 by a mean 0.11 eV (13% of their mean size) and at most 0.53 eV, in 18 cases, and the formation energies by a mean 0.09 eV (5% of their mean size) and at most 0.59 eV, in 20 cases.", "Between the atoms, a larger slab moved those differences in rev-vdW-DF2 by a mean 0.08 eV (4% of their mean size) and at most 0.37 eV, in 9 cases, and the formation energies by a mean 0.05 eV (4% of their mean size) and at most 0.20 eV, in 9 cases.", "With three times the starts, on the same potential, 1 of 119 states and 1 of 15 tops were new or over 0.05 eV lower."], "sites": [{"site_under_the_outermost_atoms_Å": 0.0, "the_guest_lies": "beside or over the vacancy, rather than in it", "formation_energy_eV": {"rev-vdW-DF2": 1.75, "RPBE": 2.07, "BEEF-vdW": 1.95, "r²SCAN+rVV10": 1.93, "range": "0.32 eV, 17% of their mean size", "signs": "agree"}, "energy_over_that_at_5.2_Å_eV": {"rev-vdW-DF2": -1.28, "RPBE": -1.26, "BEEF-vdW": -1.26, "r²SCAN+rVV10": -1.63, "range": "0.37 eV, 27% of their mean size", "signs": "agree"}, "in_rev-vdW-DF2": {"move_off_the_site_Å": 1.82, "height_over_the_clean_face's_outermost_atoms_Å": 0.21, "nearest_neighbours_Å": {"Ni": [1.79, 1.79, 1.81, 1.89]}, "bader_charge_e": -0.57, "largest_move_of_a_film_atom_Å": 0.16, "change_of_the_cell's_moment_μB": -2.8, "it_and_its_neighbours_Å": "C 0.00 0.00 0.21; Ni -1.21 1.31 0.06; Ni 1.31 -1.21 0.07; Ni -1.28 -1.28 0.09; Ni 0.07 0.07 -1.68"}}, {"site_under_the_outermost_atoms_Å": 1.7, "the_guest_lies": "beside or over the vacancy, rather than in it", "formation_energy_eV": {"rev-vdW-DF2": 1.88, "RPBE": 2.16, "BEEF-vdW": 2.1, "r²SCAN+rVV10": 2.11, "range": "0.28 eV, 14% of their mean size", "signs": "agree"}, "energy_over_that_at_5.2_Å_eV": {"rev-vdW-DF2": -1.15, "RPBE": -1.17, "BEEF-vdW": -1.11, "r²SCAN+rVV10": -1.45, "range": "0.34 eV, 28% of their mean size", "signs": "agree"}, "in_rev-vdW-DF2": {"move_off_the_site_Å": 2.05, "height_over_the_clean_face's_outermost_atoms_Å": 0.36, "nearest_neighbours_Å": {"Ni": [1.81, 1.81, 1.81, 1.81]}, "bader_charge_e": -0.58, "largest_move_of_a_film_atom_Å": 0.05, "change_of_the_cell's_moment_μB": -2.4, "it_and_its_neighbours_Å": "C 0.00 0.00 0.36; Ni 1.26 -1.26 0.02; Ni -1.26 1.26 0.02; Ni 1.26 1.26 0.02; Ni -1.26 -1.26 0.02"}}, {"site_under_the_outermost_atoms_Å": 3.4, "the_guest_lies": "beside or over the vacancy, rather than in it", "formation_energy_eV": {"rev-vdW-DF2": 3.05, "RPBE": 3.35, "BEEF-vdW": 3.24, "r²SCAN+rVV10": 3.54, "range": "0.49 eV, 15% of their mean size", "signs": "agree"}, "energy_over_that_at_5.2_Å_eV": {"rev-vdW-DF2": 0.03, "RPBE": 0.02, "BEEF-vdW": 0.03, "r²SCAN+rVV10": -0.02, "range": "0.05 eV, of values near zero", "signs": "too near zero to tell"}, "in_rev-vdW-DF2": {"move_off_the_site_Å": 1.63, "height_over_the_clean_face's_outermost_atoms_Å": -3.43, "nearest_neighbours_Å": {"Ni": [1.82, 1.82, 1.82, 1.83, 1.9]}, "bader_charge_e": -0.6, "largest_move_of_a_film_atom_Å": 0.09, "change_of_the_cell's_moment_μB": -2.9, "it_and_its_neighbours_Å": "C 0.00 0.00 -3.43; Ni -1.21 -1.35 -3.43; Ni 1.35 1.21 -3.43; Ni 0.06 -0.06 -5.25; Ni 0.06 -0.06 -1.60; Ni 1.34 -1.34 -3.43"}}, {"site_under_the_outermost_atoms_Å": 5.2, "the_guest_lies": "beside or over the vacancy, rather than in it", "formation_energy_eV": {"rev-vdW-DF2": 3.03, "RPBE": 3.32, "BEEF-vdW": 3.21, "r²SCAN+rVV10": 3.56, "range": "0.53 eV, 16% of their mean size", "signs": "agree"}, "in_rev-vdW-DF2": {"move_off_the_site_Å": 1.62, "height_over_the_clean_face's_outermost_atoms_Å": -5.17, "nearest_neighbours_Å": {"Ni": [1.82, 1.82, 1.82, 1.82, 1.9]}, "bader_charge_e": -0.6, "largest_move_of_a_film_atom_Å": 0.1, "change_of_the_cell's_moment_μB": -3.0, "it_and_its_neighbours_Å": "C 0.00 0.00 -5.17; Ni 0.06 -0.06 -3.36; Ni -1.21 -1.35 -5.18; Ni 1.35 1.21 -5.18; Ni 0.06 -0.06 -6.99; Ni 1.34 -1.34 -5.18"}}], "run_times": ["rev-vdW-DF2 single points on a crystal at several volumes in VASP (1 atoms): 356 s on 16 vCPUs (AMD EPYC).", "RPBE single points on a crystal at several volumes in VASP (1 atoms): 41 s on 16 vCPUs (AMD EPYC).", "BEEF-vdW single points on a crystal at several volumes in VASP (1 atoms): 380 s on 16 vCPUs (AMD EPYC).", "r²SCAN+rVV10 single points on a crystal at several volumes in VASP (1 atoms): 106 s on 16 vCPUs (AMD EPYC).", "a search with the learned potential PET-MAD, 5 runs (63 atoms): 49 to 137 s each on 16 vCPUs (AMD EPYC, Intel Xeon).", "rev-vdW-DF2 relaxation of a slab in VASP, with the learned potential PET-MAD choosing the steps, 8 runs (63 atoms): 1,740 to 4,197 s each on 16 vCPUs (AMD EPYC, Intel Xeon).", "rev-vdW-DF2 single point on a slab in VASP, with Bader's charges by critic2, 7 runs (63 atoms): 3,148 to 4,559 s each on 16 vCPUs (AMD EPYC, Intel Xeon).", "RPBE, BEEF-vdW and r²SCAN+rVV10 single points on a slab in VASP, 5 runs (63 atoms): 15,541 to 24,773 s each on 16 vCPUs (AMD EPYC, Intel Xeon).", "rev-vdW-DF2 relaxation of a molecule, and its single points in four functionals, in VASP, 2 runs (2 to 5 atoms): 132 to 153 s each on 16 vCPUs (AMD EPYC)."]}